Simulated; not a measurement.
{"formula": "SrAg2ZrCl8", "space_group": "P-1", "property": "effective masses", "method": {"name": "r²SCAN+rVV10 without spin–orbit coupling or phonons, as the bare bands' conductivity masses, averaged over each edge's carriers at 300 K", "program": "The DFT code and BoltzTraP2 26.3.1", "known_error": "We have no test on bands as narrow as its holes', whose masses depend strongly on the functional, and whose real carriers often hop as small polarons, while in our tests the electrons' masses of 12 semiconductors were 8% off HSE06's."}, "notes": ["A carrier's mass is the harmonic mean over directions.", "The distance to the next band is the least at one k-point, among the states within 0.1 eV of the edge.", "Coordinates of k are in the reciprocal axes of the conventional cell.", "The remaining notes are on the crystal's structure and ground state.", "r²SCAN+rVV10 puts Cu's and Ag's filled d levels too high, so such a compound's gap is typically 1 to 2 eV too narrow, and can close."], "caution": "The crystal's structure or ground state is in some doubt; see the notes after the results.", "structure": {"cell": {"a": 6.45, "b": 6.357, "c": 8.311, "alpha": 69.39, "beta": 87.93, "gamma": 78.91}, "sites": [["Ag", "2i", 0.4913, 0.2795, 0.2088], ["Sr", "1a", 0, 0, 0], ["Zr", "1b", 0, 0, 0.5], ["Cl", "2i", 0.063, 0.2823, 0.21], ["Cl", "2i", 0.1326, 0.224, 0.6495], ["Cl", "2i", 0.3567, 0.7806, 0.4997], ["Cl", "2i", 0.4159, 0.74, 0.0827]], "relaxed_in": "r²SCAN+rVV10", "starting_structure": "a calculated one from the Alexandria database"}, "values": {"electron_mass_mₑ": 2.7, "electron_masses_by_direction_mₑ": {"at 10° from c": 1.5, "at 11° from b": 2.7, "at 2° from the normal to the bc plane": 14}, "electron_density_of_states_mass_mₑ": 3.8, "effective_density_of_conduction_states_at_300_K_per_cm3": 1.9e+20, "conduction_bottom_at": "zone-boundary point k = (0, 0.5, 0)", "distance_to_the_next_conduction_band_eV": 0.06, "hole_mass_mₑ": 5.5, "hole_masses_by_direction_mₑ": {"at 11° from c": 3.0, "at 28° from [1−10]": 5.7, "at 20° from [110]": 30}, "hole_density_of_states_mass_mₑ": 8.4, "effective_density_of_valence_states_at_300_K_per_cm3": 6.1e+20, "valence_top_at": "near k = (0.3, 0.29, 0.52)", "distance_to_the_next_valence_band_eV": 0.09}, "ground_state": {"method": "r²SCAN+rVV10", "program": "dft", "energy_above_hull_meV_per_atom": 54, "magnetic_order": "none"}, "notes_on_the_results": {"notes": ["The remaining notes are on the crystal's structure and ground state.", "The crystal's relaxation moved far from the starting structure."]}, "run_times": {"this_property": ["r²SCAN+rVV10 single point with band energies, 5 runs (12 atoms, 40 k-points): from 8 s (bands at 100 k-points) to 22 s (bands at 320 k-points) on 16 vCPUs, summing to 72 s.", "r²SCAN+rVV10 single point with band energies (12 atoms, 40 k-points, bands at 1 k-point): 16 s on 4 vCPUs (Intel Xeon).", "BoltzTraP2, band interpolation and Boltzmann transport (12 atoms, 6 bands, 463 irreducible k-points): 9 s on 4 vCPUs (AMD EPYC).", "Together these used 21 vCPU-minutes."]}}